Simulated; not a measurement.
{"formula": "WS2", "space_group": "P6_3/mmc", "property": "point defect", "of": {"defect": "Cl on S's site"}, "method": {"name": "HSE06 supercell at one k-point, with the atoms relaxed from where r²SCAN+rVV10 left them after a search in PBEsol, and corrected for its size, with r²SCAN+rVV10's changes of energy in a larger supercell of 114 atoms", "program": "VASP 6.6.1, with our DFT code for the band gap and the permittivities, and pydefect 0.10.1 for the correction", "known_error": "Twenty donors' levels were 0.13 eV from measured ones on average, but the eight deeper than 0.1 eV were 0.3 off and the worst 1.2; those tests had no larger supercell and no relaxation in the hybrid."}, "notes": ["Charges from +1 to −1 were calculated, in a supercell of 54 atoms whose images lie 9.5 Å apart. There, at one mean-value k-point, away from Γ, VASP relaxed eight defect structures with PBEsol, and then, with r²SCAN+rVV10, the best at each charge that the defect held. A relaxation stops, often at its first step in the second functional, once it is predicted to gain under 4 meV more in the first or 8 meV in the second, and that gain is counted. One that runs out of steps may have up to 50 meV left. The size correction (after Kumagai and Oba) uses a static permittivity of 5.4 to 13.3 by axis.", "Only the nearest neighbours are listed, so longer bonds may be left out.", "The remaining notes are on the crystal's structure and ground state.", "The gap in r²SCAN+rVV10 is typically 20 to 30% too narrow, by our tests."], "values": {"host_band_gap_eV": 1.59, "stable_charges": [1, 0], "transition_levels": [{"charges": "+1/0", "above_valence_band_eV": 1.11, "below_conduction_band_eV": 0.48}], "capture_of_a_carrier": {"charge_before": 0, "captures": "hole", "zero_phonon_line_eV": 1.11, "relaxation_energy_eV": 0.42, "mean_phonon_energy_meV": 23, "huang_rhys_factor": 17.9, "classical_barrier_to_nonradiative_capture_eV": 0.28, "emission_peak_if_radiative_eV": 0.68, "emission_width_at_300_K_eV": 0.36}}, "structure": {"cell": {"a": 3.17, "c": 12.492}, "sites": [["W", "2c", "1/3", "2/3", 0.25], ["S", "4f", "1/3", "2/3", 0.6249]], "relaxed_in": "r²SCAN+rVV10", "starting_structure": "a measured one from the Crystallography Open Database"}, "ground_state": {"method": "r²SCAN+rVV10", "program": "our DFT code", "energy_above_hull_meV_per_atom": 0, "magnetic_order": "none"}, "notes_on_the_results": {"notes": ["VASP then relaxed the perfect cell and four of the defect's structures in HSE06, on the same lattice but without dispersion forces. The perfect cell's atoms moved by up to 0.02 Å, which gained 0.13 eV, and the defect's structures were given the same moves beforehand. The valence-band top is the perfect cell's highest level, moved by r²SCAN's step from its k-point to the true top. The gap of 1.59 eV is HSE06's by our DFT code on r²SCAN's structure, plus the 0.01 eV by which relaxing widened it at the cell's k-point. These values leave out spin–orbit coupling, which narrows the ground state's gap by 0.05 eV.", "With r²SCAN+rVV10, VASP also relaxed the states that are stable or nearly so in a larger supercell, of 114 atoms whose images lie 13.8 Å apart, and corrected them likewise. That changed their energies by −0.06 eV at +1, −0.01 eV at 0 and −0.10 eV at −1. HSE06 wasn't run in that cell, and its energies at those charges are given the same changes.", "As the Fermi level rises through the gap, the defect's charge goes from +1 to 0. (+1/0) lies 1.11 eV above the valence-band top and 0.48 eV below the conduction-band bottom. No negative state was found to be stable in the gap (though the crossing (0/−1) lies only 0.05 eV inside the conduction band).", "Counting from the valence-band top, the study from r²SCAN+rVV10's energies, in HSE06's gap of 1.58 eV on r²SCAN's structure, has (+1/0) at 1.12 eV; (0/−1) at 1.52 eV.", "At a charge of +1, it has 3 W at 2.44 Å, where S had 3 W at 2.40 Å. At a charge of 0, with one unpaired electron and 69% of the atoms' spin on one W, it has 3 W at 2.45 to 2.81 Å, where S had 3 W at 2.40 Å, and lies 0.3 Å off the site.", "The defect's own relaxation in HSE06 gained 0.00 eV at +1, 0.01 eV at 0 and 0.01 eV at −1.", "At a charge of 0 the defect can capture a hole from the valence-band top, which frees 1.11 eV. The atoms then move, by 2.6 amu^½ Å in mass-weighted distance, and give 0.42 eV to phonons, so the emission peaks at 0.68 eV. By the forces that set off that motion, the phonons' mean energy is 23 meV, and so the Huang–Rhys factor is 18. That makes the band 0.23 eV wide at half its height in the cold, and 0.36 eV at 300 K. The two states' parabolas cross 0.28 eV up, which is the classical barrier to capture without light. Any error in HSE06's gap passes into these energies. Stiff modes rule the phonons' mean energy, so the Huang–Rhys factor is a lower bound. In our one test, HSE06 put the emission of C in GaN 0.6 eV too low."]}, "run_times": {"this_property": ["Our DFT code, r²SCAN single point, 2 runs (6 atoms): 5 s (98 k-points) and 5 s (432 k-points) on 4 vCPUs (AMD EPYC).", "Our DFT code, r²SCAN single point with band energies, 4 runs (6 atoms): from 4 s (98 k-points, bands at 7 k-points) to 5 s (98 k-points, bands at 21 k-points) on 4 vCPUs (AMD EPYC), summing to 18 s.", "Our DFT code, HSE06 single point with band energies (6 atoms, 243 k-points, bands at 4 k-points): 33 s on 16 vCPUs (AMD EPYC).", "Our DFT code, r²SCAN DFPT Γ-point phonons, permittivity and Born charges with their ground state (6 atoms, 243 k-points, 243-point k-mesh for the density and further k-points of its own for the field's response): 18 s on 16 vCPUs (AMD EPYC).", "pydefect, finite-size charge corrections, 18 runs: 2 to 3 s each on 4 vCPUs, summing to 43 s.", "Its runs, timed or not, include those on the perfect crystal, and the semilocal search for the defect's structures."]}}